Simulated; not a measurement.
{"formula": "V3Te", "space_group": "Pm-3n", "property": "phonon spectrum", "method": {"name": "harmonic phonons by finite displacements in r²SCAN", "program": "The DFT code for the forces and phonopy 4.13 for the interpolation, with our own scripts for the force constants and sums", "known_error": "In our tests on crystals that r²SCAN makes metals without moments, the entropy at 298 K was typically 2% from the measured one and at worst 13% too low (13 crystals), the highest optical frequency at Γ, without any longitudinal shift, typically 4% and at worst 14% (14), and the zone's boundary wasn't tested."}, "notes": ["The force constants are from frozen waves at 5 distinct wavevectors, on a superlattice that is at least 13 Å across.", "The electrons are smeared by 0.15 eV, which weakens any anomaly that comes from the Fermi surface.", "The sums over the modes are given whether or not the crystal survives to each temperature, and leave out anharmonicity, thermal expansion and the electrons' part.", "The k-points can move a metal's low modes far: in our tests a denser mesh raised one by half in one metal, and made a large imaginary one real in another.", "An instability that the Fermi surface causes between the calculated wavevectors could be missed, as could a weak one to a uniform strain.", "The Debye temperature is that of a Debye spectrum with the same mean frequency, and can lie far from the usual one, which rests on the sound waves.", "The dispersion's lines are in the reciprocal axes of the conventional cell, and run from Γ up to the wave that doubles the primitive cell. A point with * is interpolated, which is least sure for the lowest branches, and can make a real mode imaginary.", "The values leave out spin–orbit coupling."], "values": {"has_imaginary_modes": false, "highest_frequency_cm-1": 300, "optical_frequencies_at_gamma_cm-1": [119, 119, 119, 201, 201, 201, 251, 251, 251, 270, 270, 272, 272, 272, 274, 274, 274, 280, 280, 280, 281], "frequencies_at_zone_boundary_cm-1": {"X": [82, 82, 102, 102, 168, 168, 197, 197, 217, 217, 224, 224, 242, 242, 269, 269, 276, 276, 280, 280, 280, 280, 285, 285], "M": [92, 92, 138, 150, 153, 172, 189, 209, 209, 216, 226, 231, 231, 240, 240, 248, 259, 270, 270, 275, 285, 286, 288, 288], "R": [138, 138, 138, 138, 138, 138, 223, 223, 223, 223, 242, 242, 242, 242, 242, 242, 258, 258, 290, 290, 290, 290, 290, 290]}, "dispersion_cm-1": {"(ζ, 0, 0)": {"ζ = 0": [0, 0, 0, 119, 119, 119, 201, 201, 201, 251, 251, 251, 270, 270, 272, 272, 272, 274, 274, 274, 280, 280, 280, 281], "ζ = 1/8*": [26, 26, 61, 118, 118, 123, 201, 201, 206, 248, 248, 248, 266, 266, 270, 271, 272, 273, 273, 274, 274, 285, 285, 287], "ζ = 1/4*": [51, 51, 114, 114, 114, 135, 200, 200, 219, 239, 239, 240, 255, 255, 255, 270, 273, 275, 275, 277, 279, 288, 288, 293], "ζ = 3/8*": [72, 72, 107, 107, 152, 154, 198, 198, 218, 229, 229, 236, 246, 246, 252, 268, 271, 278, 278, 279, 279, 287, 287, 292], "ζ = 1/2": [82, 82, 102, 102, 168, 168, 197, 197, 217, 217, 224, 224, 242, 242, 269, 269, 276, 276, 280, 280, 280, 280, 285, 285]}, "(ζ, ζ, 0)": {"ζ = 0": [0, 0, 0, 119, 119, 119, 201, 201, 201, 251, 251, 251, 270, 270, 272, 272, 272, 274, 274, 274, 280, 280, 280, 281], "ζ = 1/8*": [36, 52, 76, 117, 122, 122, 201, 205, 207, 244, 245, 247, 257, 263, 267, 270, 273, 274, 275, 277, 277, 280, 287, 291], "ζ = 1/4*": [67, 97, 110, 127, 129, 138, 197, 214, 223, 234, 234, 236, 239, 251, 256, 259, 261, 268, 270, 281, 284, 291, 293, 296], "ζ = 3/8*": [87, 99, 129, 141, 143, 161, 192, 217, 220, 222, 225, 238, 238, 243, 249, 251, 253, 254, 263, 277, 287, 289, 294, 295], "ζ = 1/2": [92, 92, 138, 150, 153, 172, 189, 209, 209, 216, 226, 231, 231, 240, 240, 248, 259, 270, 270, 275, 285, 286, 288, 288]}, "(ζ, ζ, ζ)": {"ζ = 0": [0, 0, 0, 119, 119, 119, 201, 201, 201, 251, 251, 251, 270, 270, 272, 272, 272, 274, 274, 274, 280, 280, 280, 281], "ζ = 1/8*": [56, 56, 88, 121, 121, 121, 203, 207, 207, 242, 244, 244, 252, 263, 263, 269, 269, 278, 278, 279, 279, 282, 282, 294], "ζ = 1/4": [99, 99, 126, 126, 126, 140, 216, 222, 222, 231, 234, 234, 236, 247, 247, 258, 258, 269, 269, 276, 279, 295, 295, 297], "ζ = 3/8*": [124, 124, 131, 136, 136, 142, 224, 224, 228, 228, 233, 237, 244, 244, 247, 247, 255, 267, 269, 269, 274, 296, 300, 300], "ζ = 1/2": [138, 138, 138, 138, 138, 138, 223, 223, 223, 223, 242, 242, 242, 242, 242, 242, 258, 258, 290, 290, 290, 290, 290, 290]}}, "density_of_states": {"bin_width_cm-1": 20, "percent_of_modes": [0, 0, 0, 1, 3, 7, 6, 5, 1, 2, 7, 16, 16, 15, 18]}, "mean_frequency_cm-1": 220, "mean_frequency_by_element_cm-1": {"V": 238, "Te": 166}, "debye_temperature_of_the_mean_frequency_K": 422, "widest_gap_cm-1": 17, "branch_groups": [{"branches": 6, "range_cm-1": [0, 172], "kinetic_energy_percent": {"Te": 69, "V": 31}}, {"branches": 18, "range_cm-1": [189, 300], "kinetic_energy_percent": {"V": 90, "Te": 10}}], "zero_point_energy_meV_per_atom": 40.9, "vibrational_free_energy_meV_per_atom": {"50 K": 41, "100 K": 39, "200 K": 26, "298 K": 4, "600 K": -106, "1000 K": -312}, "vibrational_entropy_J_per_K_mol_atoms": {"50 K": 1.3, "100 K": 6.2, "200 K": 17.6, "298 K": 26.2, "600 K": 42.7, "1000 K": 55.2}, "isochoric_heat_capacity_J_per_K_mol_atoms": {"50 K": 3.4, "100 K": 11.8, "200 K": 20.1, "298 K": 22.6, "600 K": 24.3, "1000 K": 24.7}, "isochoric_specific_heat_at_298_K_J_per_g_K": 0.322, "mean_on_site_force_constant_N_per_m": {"V": 178, "Te": 243}, "rms_displacement_along_one_axis_at_298_K_Å": {"V": 0.062, "Te": 0.06}, "rms_displacement_along_one_axis_at_0_K_Å": {"V": 0.039, "Te": 0.031}}, "structure": {"cell": {"a": 4.882}, "sites": [["V", "6c", 0.25, 0, 0.5], ["Te", "2a", 0, 0, 0]], "relaxed_in": "r²SCAN", "starting_structure": "a calculated one from the Alexandria database"}, "ground_state": {"method": "r²SCAN", "program": "dft", "energy_above_hull_meV_per_atom": 130, "magnetic_order": "none"}, "notes_on_the_results": {"notes": ["The zone's boundary is listed only where a wave doubles the cell. The softest mode there has 64% of its kinetic energy on Te and 36% on V, and moves the atoms mostly across the wavevector. Te moves furthest."]}, "run_times": {"this_property": ["r²SCAN single point (8 atoms, 1,024 k-points): 15 s on 4 vCPUs (Intel Xeon).", "r²SCAN single point, 10 runs: from 41 s (8 atoms, 1,024 k-points) to 13 min (32 atoms, 256 k-points) on 16 vCPUs, summing to 31 min.", "phonopy, phonon spectrum and thermal properties from given force constants (8 atoms): 1 s on 4 vCPUs (AMD EPYC).", "phonopy, phonon density of states from given force constants (8 atoms): 1 s on 4 vCPUs (AMD EPYC).", "phonopy, phonon dispersion from given force constants (8 atoms): 1 s on 4 vCPUs (AMD EPYC).", "Together these used 8.2 vCPU-hours."]}}